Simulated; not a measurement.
{"formula": "Y2Ti2O7", "space_group": "Fd-3m", "property": "the elastic constants, and the bulk, shear and Young's moduli", "method": {"name": "small strains, starting from the crystal as relaxed in vdW-DF3-opt2", "program": "VASP 6.6.1", "run_in": "vdW-DF3-opt2", "as_run": ["VASP strained the relaxed crystal, in vdW-DF3-opt2."], "in_general": "The cell is strained slightly along each independent direction, its atoms are relaxed, and the elastic constants are read from the stresses, in the ground state's own method and magnetic order. The moduli are Hill's means for a dense polycrystal at 0 K. They say how a perfect crystal gives at first, and nothing of when it yields or breaks. Our DFT code, VASP or ABINIT gives the forces and stresses, and our own scripts fit the constants to them. Outside our DFT code they also relax the atoms, and they correct VASP's stress for its cutoff."}, "notes": ["VASP strained the relaxed crystal, in vdW-DF3-opt2."], "values": {"bulk_modulus_in_GPa": 196, "shear_modulus_in_GPa": 106, "Young's_modulus_in_GPa": 269}, "structure": {"origin_choice": 2, "cell": {"a": 10.093}, "sites": [["Y", "16c", 0, 0, 0], ["Ti", "16d", 0.5, 0.5, 0.5], ["O", "8a", 0.125, 0.125, 0.125], ["O", "48f", 0.4199, 0.125, 0.125]], "relaxed_in": "vdW-DF3-opt2", "starting_structure": "a measured one from the Crystallography Open Database"}, "notes_on_the_results": {"notes": ["Elastic constants in GPa (atoms relaxed under strains of about 1%): C₁₁ = 346, C₁₂ = 120, C₄₄ = 101.", "A polycrystal, by Hill's mean: bulk modulus 196 GPa, shear modulus 106 GPa, Young's modulus 269 GPa, Poisson's ratio 0.27."]}, "run_times": {"this_calculation": ["The learned potential PET-OMat, finite-difference Hessian to precondition DFT's relaxation, 2 runs (22 atoms): 11 s each on 4 vCPUs (AMD EPYC).", "VASP, vdW-DF3-opt2 relaxation in a fixed cell for the elastic constants, 2 runs (22 atoms, 4×4×4 k-mesh): 4.5 min (2 steps) and 4.8 min (3 steps) on 32 vCPUs.", "Together these used 5.0 vCPU-hours."]}}